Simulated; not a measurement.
{"formula": "Y3ScAl8", "space_group": "R3m", "property": "surface energy and work function", "of": {"face": "(0 0 0 1)", "terminations": ["Y, with Al at 0.57 Å, Y at 1.15 Å, 3 Al at 2.84 Å and Sc at 4.49 Å beneath it as cut", "3 Al, with Y at 1.68 Å and Al at 2.23 Å beneath it as cut"]}, "method": {"name": "r²SCAN on a slab", "program": "dft", "known_error": "In our r²SCAN tests, work functions were 0.2 eV too low on average and up to 0.7 (37 faces of 16 crystals), and five elements' mean surface energies within 21% of measurement; compounds' are untested."}, "notes": ["The surface stress is rough: in our test on one face of a metal, it went from 0.8 to 1.9 N/m with the mesh and the thickness.", "The cut breaks 34.3 Y–Al (3.24 to 3.28 Å), 11.4 Al–Al (2.78 Å) and 3.8 Y–Y (3.39 Å) bonds per nm², for the two new faces together.", "The slab's two sides differ, so its energy and stress are their means, and any pair of numbers is in the order of the terminations.", "The slab is bare and stoichiometric. A learned potential (PET-OMat) chose its cut and starting positions, from which r²SCAN relaxed it, with its middle held. A reconstruction may have been missed, and no other thickness was tried."], "structure": {"cell": {"a": 5.503, "c": 26.989}, "sites": [["Y", "3a", 0, 0, 0], ["Y", "3a", 0, 0, 0.1257], ["Y", "3a", 0, 0, 0.5018], ["Sc", "3a", 0, 0, 0.6255], ["Al", "3a", 0, 0, 0.3129], ["Al", "3a", 0, 0, 0.8134], ["Al", "9b", 0.1672, 0.8328, 0.3955], ["Al", "9b", 0.1665, 0.8335, 0.8976]], "relaxed_in": "r²SCAN", "starting_structure": "a calculated one from the Alexandria database", "slab": {"atoms": 24, "thickness_A": 18.0, "surface_cell": {"a": 5.5, "b": 5.5, "gamma": 120.0}}}, "values": {"mean_surface_energy_J_per_m2": 1.37, "work_function_eV": [3.24, 4.43], "mean_tensile_surface_stress_averaged_over_directions_N_per_m": 1.3, "outer_atoms_move_out_from_slab_middle_A": [{"Y": -0.08}, {"Al": -0.08}]}, "ground_state": {"method": "r²SCAN", "program": "dft", "energy_above_hull_meV_per_atom": 7, "magnetic_order": "none"}, "notes_on_the_results": {"notes": ["Another cut of this face gives 1.37 J/m², as the mean of its two sides."]}, "run_times": {"this_property": ["The learned potential PET-OMat, first guess at the structure, which DFT may not use (12 atoms): 9 s on 4 vCPUs (AMD EPYC).", "The learned potential PET-OMat, screening and relaxations of candidate slabs, 3 runs (at most 112 atoms): from 75 s (1 face) to 3.8 min (12 faces) on 16 vCPUs, summing to 6.3 min.", "r²SCAN relaxation in a fixed cell, 6 runs (cell with vacuum): from 9 s (24 atoms, 49 k-points, 4 steps) to 2.6 min (72 atoms, 16 k-points, 4 steps) on 16 vCPUs, summing to 6.7 min.", "r²SCAN single point, 10 runs: from 10 s (24 atoms, 100 k-points, cell with vacuum) to 2.0 min (72 atoms, 30 k-points, cell with vacuum) on 16 vCPUs, summing to 6.8 min.", "Together these used 5.3 vCPU-hours.", "These runs were for 6 cuts of its faces together."]}}